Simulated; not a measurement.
{"series": "Core levels of the products of the adsorption of N2O on the bare (100) faces of group IV", "what_changes": "the crystal", "about": "These values are gathered from the members' own records, and the series may have further members that aren't given here. A pair of members is compared in the methods that have both. The methods disagree on it if two put it in opposite orders, each by more than any stated margin, and it's otherwise too close to tell if one is within that margin. Signs are counted likewise. A percentage is null where the mean size is within the margin. Agreement between methods doesn't show that they're right.", "quantities": [{"quantity": "O 1s binding energy from the clean face's vacuum level, in eV", "methods_and_checks": ["Plane-wave PAW DFT in VASP 6.6.1, as the difference of total energies with and without a core hole, corrected on a surface for the hole's periodic images. Each functional takes the same structure, which r²SCAN+rVV10 in our DFT code relaxed, mostly from a learned potential's proposal. Each element's binding energies are tied to one measured line, so the functionals' agreement on their size shows little, and it's their changes between members that test them. The runs have a frozen core, and on our test molecules r²SCAN's 2p shifts of Al, Si, P and S were on average 6 to 7% larger than all-electron PySCF's, by up to 0.6 eV, and some metals' were off by as large a share or more. A small shift whose initial- and final-state parts nearly cancel can be off by a larger one. A member with unlike atoms of an element gives the sort that its note names. Unless the quantity names an element, that atom can be of another element from one member to the next, as the one that binds comes first. Outside metals each face has its own zero, its vacuum level, so a change of binding energy between faces includes that of their potentials, and spectra wouldn't show it as it stands. Members can differ in their site and coverage, and their own records have the known errors."], "members": [{"member": "bare Si(100), with buckled dimers (p(2×2))", "note": "1s of O, bonded to 2 Si of the surface", "r²SCAN": 536.24, "HSE06": 536.15, "PBEsol": 536.23}, {"member": "bare Si₀.₅Ge₀.₅(100), with buckled dimers (p(2×2))", "note": "1s of O, bonded to 2 Si of the surface", "r²SCAN": 536.13, "HSE06": 536.01, "PBEsol": 536.1}, {"member": "bare Ge(100), with buckled dimers (p(2×2))", "note": "1s of O, bonded to 2 Ge of the surface", "r²SCAN": 534.76, "HSE06": 534.66, "PBEsol": 534.87}], "agreement": {"margin": 0.1, "all methods": {"on_each_member's_sign": {"agree": 3, "disagree": 0}, "on_each_pair's_order": {"agree": 3, "disagree": 0}}, "HSE06 against r²SCAN": {"on_each_member's_sign": {"agree": 3, "disagree": 0}, "on_each_pair's_order": {"agree": 3, "disagree": 0}, "mean_difference": -0.103, "mean_absolute_difference_as_percent_of_the_mean_size": 0.0, "mean_absolute_difference_in_changes_between_members_as_percent_of_their_mean_size": 2.0}, "PBEsol against r²SCAN": {"on_each_member's_sign": {"agree": 3, "disagree": 0}, "on_each_pair's_order": {"agree": 3, "disagree": 0}, "mean_difference": 0.0233, "mean_absolute_difference_as_percent_of_the_mean_size": 0.0, "mean_absolute_difference_in_changes_between_members_as_percent_of_their_mean_size": 9.5}}}, {"quantity": "shift from free N2O's O bonded to N, in eV", "methods_and_checks": ["Plane-wave PAW DFT in VASP 6.6.1, as the difference of total energies with and without a core hole, corrected on a surface for the hole's periodic images. Each functional takes the same structure, which r²SCAN+rVV10 in our DFT code relaxed, mostly from a learned potential's proposal. Each element's binding energies are tied to one measured line, so the functionals' agreement on their size shows little, and it's their changes between members that test them. The runs have a frozen core, and on our test molecules r²SCAN's 2p shifts of Al, Si, P and S were on average 6 to 7% larger than all-electron PySCF's, by up to 0.6 eV, and some metals' were off by as large a share or more. A small shift whose initial- and final-state parts nearly cancel can be off by a larger one. A member with unlike atoms of an element gives the sort that its note names. Unless the quantity names an element, that atom can be of another element from one member to the next, as the one that binds comes first. Outside metals each face has its own zero, its vacuum level, so a change of binding energy between faces includes that of their potentials, and spectra wouldn't show it as it stands. Members can differ in their site and coverage, and their own records have the known errors."], "members": [{"member": "bare Si(100), with buckled dimers (p(2×2))", "note": "1s of O, bonded to 2 Si of the surface; counted from free N2O's O bonded to N", "r²SCAN": -5.56, "HSE06": -5.53, "PBEsol": -5.59}, {"member": "bare Si₀.₅Ge₀.₅(100), with buckled dimers (p(2×2))", "note": "1s of O, bonded to 2 Si of the surface; counted from free N2O's O bonded to N", "r²SCAN": -5.67, "HSE06": -5.68, "PBEsol": -5.72}, {"member": "bare Ge(100), with buckled dimers (p(2×2))", "note": "1s of O, bonded to 2 Ge of the surface; counted from free N2O's O bonded to N", "r²SCAN": -7.05, "HSE06": -7.02, "PBEsol": -6.95}], "agreement": {"margin": 0.1, "all methods": {"on_each_member's_sign": {"agree": 3, "disagree": 0}, "on_each_pair's_order": {"agree": 3, "disagree": 0}}, "HSE06 against r²SCAN": {"on_each_member's_sign": {"agree": 3, "disagree": 0}, "on_each_pair's_order": {"agree": 3, "disagree": 0}, "mean_difference": 0.0167, "mean_absolute_difference_as_percent_of_the_mean_size": 0.4, "mean_absolute_difference_in_changes_between_members_as_percent_of_their_mean_size": 2.7}, "PBEsol against r²SCAN": {"on_each_member's_sign": {"agree": 3, "disagree": 0}, "on_each_pair's_order": {"agree": 3, "disagree": 0}, "mean_difference": 0.00667, "mean_absolute_difference_as_percent_of_the_mean_size": 1.0, "mean_absolute_difference_in_changes_between_members_as_percent_of_their_mean_size": 10.1}}}, {"quantity": "N 1s binding energy from the clean face's vacuum level, in eV", "methods_and_checks": ["Plane-wave PAW DFT in VASP 6.6.1, as the difference of total energies with and without a core hole, corrected on a surface for the hole's periodic images. Each functional takes the same structure, which r²SCAN+rVV10 in our DFT code relaxed, mostly from a learned potential's proposal. Each element's binding energies are tied to one measured line, so the functionals' agreement on their size shows little, and it's their changes between members that test them. The runs have a frozen core, and on our test molecules r²SCAN's 2p shifts of Al, Si, P and S were on average 6 to 7% larger than all-electron PySCF's, by up to 0.6 eV, and some metals' were off by as large a share or more. A small shift whose initial- and final-state parts nearly cancel can be off by a larger one. A member with unlike atoms of an element gives the sort that its note names. Unless the quantity names an element, that atom can be of another element from one member to the next, as the one that binds comes first. Outside metals each face has its own zero, its vacuum level, so a change of binding energy between faces includes that of their potentials, and spectra wouldn't show it as it stands. Members can differ in their site and coverage, and their own records have the known errors."], "members": [{"member": "bare Si(100), with buckled dimers (p(2×2))", "note": "1s of N in N2 (which has no bond to the surface), bonded to N; its own record has a doubt. Its energy was slow to settle, probably as electrons drifted into a level that the hole pulls down, so every functional's value may include some or all of that transfer.", "r²SCAN": 405.99, "HSE06": 406.45, "PBEsol": 405.75}, {"member": "bare Si₀.₅Ge₀.₅(100), with buckled dimers (p(2×2))", "note": "1s of N in N2 (which has no bond to the surface), bonded to N; its own record has a doubt. Its energy was slow to settle, probably as electrons drifted into a level that the hole pulls down, so every functional's value may include some or all of that transfer.", "r²SCAN": 405.92, "HSE06": 406.4, "PBEsol": 405.72}, {"member": "bare Ge(100), with buckled dimers (p(2×2))", "note": "1s of N in N2 (which has no bond to the surface), bonded to N; its own record has a doubt. Its energy was slow to settle, probably as electrons drifted into a level that the hole pulls down, so every functional's value may include some or all of that transfer.", "r²SCAN": 405.62, "HSE06": 406.04, "PBEsol": 405.38}], "agreement": {"margin": 0.1, "all methods": {"on_each_member's_sign": {"agree": 3, "disagree": 0}, "on_each_pair's_order": {"agree": 2, "disagree": 0, "too_close_to_tell": 1}}, "HSE06 against r²SCAN": {"on_each_member's_sign": {"agree": 3, "disagree": 0}, "on_each_pair's_order": {"agree": 2, "disagree": 0, "too_close_to_tell": 1}, "mean_difference": 0.453, "mean_absolute_difference_as_percent_of_the_mean_size": 0.1, "mean_absolute_difference_in_changes_between_members_as_percent_of_their_mean_size": 16.2}, "PBEsol against r²SCAN": {"on_each_member's_sign": {"agree": 3, "disagree": 0}, "on_each_pair's_order": {"agree": 2, "disagree": 0, "too_close_to_tell": 1}, "mean_difference": -0.227, "mean_absolute_difference_as_percent_of_the_mean_size": 0.1, "mean_absolute_difference_in_changes_between_members_as_percent_of_their_mean_size": 10.8}}}, {"quantity": "shift from free N2O's N bonded to N, in eV", "methods_and_checks": ["Plane-wave PAW DFT in VASP 6.6.1, as the difference of total energies with and without a core hole, corrected on a surface for the hole's periodic images. Each functional takes the same structure, which r²SCAN+rVV10 in our DFT code relaxed, mostly from a learned potential's proposal. Each element's binding energies are tied to one measured line, so the functionals' agreement on their size shows little, and it's their changes between members that test them. The runs have a frozen core, and on our test molecules r²SCAN's 2p shifts of Al, Si, P and S were on average 6 to 7% larger than all-electron PySCF's, by up to 0.6 eV, and some metals' were off by as large a share or more. A small shift whose initial- and final-state parts nearly cancel can be off by a larger one. A member with unlike atoms of an element gives the sort that its note names. Unless the quantity names an element, that atom can be of another element from one member to the next, as the one that binds comes first. Outside metals each face has its own zero, its vacuum level, so a change of binding energy between faces includes that of their potentials, and spectra wouldn't show it as it stands. Members can differ in their site and coverage, and their own records have the known errors."], "members": [{"member": "bare Si(100), with buckled dimers (p(2×2))", "note": "1s of N in N2 (which has no bond to the surface), bonded to N; counted from free N2O's N bonded to N; its own record has a doubt. Its energy was slow to settle, probably as electrons drifted into a level that the hole pulls down, so every functional's value may include some or all of that transfer.", "r²SCAN": -2.53, "HSE06": -2.28, "PBEsol": -2.72}, {"member": "bare Si₀.₅Ge₀.₅(100), with buckled dimers (p(2×2))", "note": "1s of N in N2 (which has no bond to the surface), bonded to N; counted from free N2O's N bonded to N; its own record has a doubt. Its energy was slow to settle, probably as electrons drifted into a level that the hole pulls down, so every functional's value may include some or all of that transfer.", "r²SCAN": -2.6, "HSE06": -2.33, "PBEsol": -2.75}, {"member": "bare Ge(100), with buckled dimers (p(2×2))", "note": "1s of N in N2 (which has no bond to the surface), bonded to N; counted from free N2O's N bonded to N; its own record has a doubt. Its energy was slow to settle, probably as electrons drifted into a level that the hole pulls down, so every functional's value may include some or all of that transfer.", "r²SCAN": -2.9, "HSE06": -2.69, "PBEsol": -3.09}], "agreement": {"margin": 0.1, "all methods": {"on_each_member's_sign": {"agree": 3, "disagree": 0}, "on_each_pair's_order": {"agree": 2, "disagree": 0, "too_close_to_tell": 1}}, "HSE06 against r²SCAN": {"on_each_member's_sign": {"agree": 3, "disagree": 0}, "on_each_pair's_order": {"agree": 2, "disagree": 0, "too_close_to_tell": 1}, "mean_difference": 0.243, "mean_absolute_difference_as_percent_of_the_mean_size": 9.1, "mean_absolute_difference_in_changes_between_members_as_percent_of_their_mean_size": 16.2}, "PBEsol against r²SCAN": {"on_each_member's_sign": {"agree": 3, "disagree": 0}, "on_each_pair's_order": {"agree": 2, "disagree": 0, "too_close_to_tell": 1}, "mean_difference": -0.177, "mean_absolute_difference_as_percent_of_the_mean_size": 6.6, "mean_absolute_difference_in_changes_between_members_as_percent_of_their_mean_size": 10.8}}}, {"quantity": "shift from the substrate's own line, of a surface atom that the species has changed, in eV", "methods_and_checks": ["Plane-wave PAW DFT in VASP 6.6.1, as the difference of total energies with and without a core hole, corrected on a surface for the hole's periodic images. Each functional takes the same structure, which r²SCAN+rVV10 in our DFT code relaxed, mostly from a learned potential's proposal. Each element's binding energies are tied to one measured line, so the functionals' agreement on their size shows little, and it's their changes between members that test them. The runs have a frozen core, and on our test molecules r²SCAN's 2p shifts of Al, Si, P and S were on average 6 to 7% larger than all-electron PySCF's, by up to 0.6 eV, and some metals' were off by as large a share or more. A small shift whose initial- and final-state parts nearly cancel can be off by a larger one. A member with unlike atoms of an element gives the sort that its note names. Unless the quantity names an element, that atom can be of another element from one member to the next, as the one that binds comes first. Outside metals each face has its own zero, its vacuum level, so a change of binding energy between faces includes that of their potentials, and spectra wouldn't show it as it stands. Members can differ in their site and coverage, and their own records have the known errors."], "members": [{"member": "bare Si(100), with buckled dimers (p(2×2))", "note": "2p3/2 of surface Si bonded to 2 Si, and to O of the species; its own record has a doubt. Its energy was slow to settle, probably as electrons drifted into a level that the hole pulls down, so every functional's value may include some or all of that transfer.", "HSE06": 1.28, "PBEsol": 1.04}, {"member": "bare Si₀.₅Ge₀.₅(100), with buckled dimers (p(2×2))", "note": "2p3/2 of surface Si bonded to Si and Ge, and to O of the species; its own record has a doubt. Its energy was slow to settle, probably as electrons drifted into a level that the hole pulls down, so every functional's value may include some or all of that transfer.", "HSE06": 1.24, "PBEsol": 0.98}, {"member": "bare Ge(100), with buckled dimers (p(2×2))", "note": "3d5/2 of surface Ge bonded to 2 Ge, and to O of the species; the mean of 1 at 0.06 and 1 at 0.66 in r²SCAN; its own record has a doubt. At least one line's energy was slow to settle, probably as electrons drifted into a level that the hole pulls down, so every functional's value may include some or all of that transfer.", "r²SCAN": 0.36, "HSE06": 0.44, "PBEsol": 0.34}]}]}